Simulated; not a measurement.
{"formula": "K2BrClF8", "space_group": "Immm", "property": "Bader charges", "method": {"name": "r²SCAN, with Bader's analysis of the density", "program": "our DFT code", "known_error": "In our tests on over 100 crystals, our DFT code's and VASP's mean charges of an element differed by 0.01 e in the median, and by about 0.3 e at most, in perchlorates, where our DFT code's match a calculation with all the electrons."}, "notes": ["Sites are numbered by element in the order of the structure's list, and are given only where an element's atoms differ by 0.05 e or more.", "A Bader charge is not an oxidation state: in a salt it's usually smaller, and in an alloy it also counts how the atoms share the space.", "Our own script averages the atoms' charges, and gives any maximum of the density on a bond between two like atoms of a non-metal or metalloid to those atoms.", "The remaining notes are on the crystal's structure and ground state.", "The gap of a halide in r²SCAN is typically 25 to 35% too narrow, by our tests."], "values": {"mean_charges_e": {"K": 0.93, "Br": 1.52, "Cl": 1.23, "F": -0.58}, "charges_of_unlike_sites_e": {"F1": -0.61, "F2": -0.61, "F3": -0.54}, "mean_basin_volumes_Å3": {"K": 20.1, "Br": 18.8, "Cl": 12.5, "F": 14.8}}, "structure": {"cell": {"a": 5.184, "b": 6.443, "c": 11.385}, "sites": [["K", "4i", 0, 0, 0.2869], ["Br", "2b", 0, 0.5, 0.5], ["Cl", "2d", 0.5, 0, 0.5], ["F", "4h", 0, 0.2052, 0.5], ["F", "4j", 0.5, 0, 0.1686], ["F", "8l", 0, 0.3025, 0.1142]], "relaxed_in": "r²SCAN", "starting_structure": "a calculated one, made by putting other elements into a structure from the Materials Project or the Crystallography Open Database and relaxing it with the learned potential PET-OMat"}, "ground_state": {"method": "r²SCAN", "program": "our DFT code", "energy_above_hull_meV_per_atom": 26, "magnetic_order": "none"}, "run_times": {"this_property": ["Our DFT code, r²SCAN single point with Bader charges (12 atoms, 240 k-points): 22 s on 4 vCPUs (Intel Xeon)."]}}